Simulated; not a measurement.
{"formula": "BaMn2Bi2", "space_group": "I4/mmm", "property": "dielectric response", "method": {"name": "r²SCAN+rVV10 finite displacements for the vibrations and the Born charges, by forces and Berry phases, and HSE06 perturbation theory for the electronic permittivity, at 0 K, in its magnetic order", "program": "dft", "known_error": "In our tests of this method on magnetic insulators in which HSE06 gave a value, most of them with a U, the electronic permittivity was typically 5% from the measured one (12 crystals, whose mean errors reached 10%), and the static one typically 7% (15, many measured at room temperature, whose mean errors reached 21%)."}, "notes": ["Perturbation theory here doesn't take r²SCAN with spin, so the electronic permittivity is HSE06's, on the same structure.", "The indices and the reflectance, at normal incidence, hold well below the gap and above the vibrations, and the polarisability is by Clausius and Mossotti's relation. A single permittivity is a mean over directions, and the single index and the reflectance follow from the mean electronic permittivity. The principal indices are listed lowest first, and the birefringence is their spread.", "Tensors have x along a and y in the plane of a and b, and a Born tensor is that of the atom at its site's listed position, with a row for each direction of the field.", "The listed frequencies are harmonic, at Γ and transverse, with each degenerate set given once. Stability away from Γ wasn't calculated.", "The remaining notes are on the crystal's structure and ground state.", "The ground state's two gaps alone don't show whether spin–orbit coupling has inverted the bands.", "Without spin–orbit coupling, the gap in r²SCAN+rVV10 of a compound of Pb, Bi or Po can be far wider than the real one, as it is in PbTe and Bi₂Te₃.", "With spin–orbit coupling a gap in r²SCAN+rVV10 is usually too narrow, unless the bands are inverted, so it needn't be nearer the real one than the gap without.", "r²SCAN+rVV10 can choose the wrong magnetic order, or give one to a crystal that really has none."], "caution": "Some of these results are doubtful; see the notes after them.", "values": {"static_permittivity": 22.7, "electronic_permittivity": 13.1, "ionic_permittivity": 9.69, "refractive_index": 3.61, "principal_refractive_indices": [3.543, 3.543, 3.75], "birefringence": 0.207, "reflectance_below_the_gap": 0.321, "electronic_polarisability_Å3_per_formula_unit": 28.0, "static_permittivity_tensor": [[20.7, 0, 0], [0, 20.7, 0], [0, 0, 26.8]], "electronic_permittivity_tensor": [[12.6, 0, 0], [0, 12.6, 0], [0, 0, 14.1]], "born_charges_e": [{"site": "Ba", "mean": 3.47, "tensor": [[3.13, 0, 0], [0, 3.13, 0], [0, 0, 4.15]]}, {"site": "Mn", "mean": 1.01, "tensor": [[1.37, 0, 0], [0, 1.37, 0], [0, 0, 0.28]]}, {"site": "Bi", "mean": -2.75, "tensor": [[-2.94, 0, 0], [0, -2.94, 0], [0, 0, -2.36]]}], "infrared_active_frequencies_cm-1": [65, 67, 157, 188], "permittivity_that_each_adds": [4.13, 4.21, 1.31, 0.05], "other_optical_frequencies_cm-1": [58, 99, 148, 164], "highest_polar_longitudinal_frequency_cm-1": 189}, "structure": {"cell": {"a": 4.479, "c": 14.611}, "sites": [["Ba", "2a", 0, 0, 0], ["Mn", "4d", 0, 0.5, 0.25], ["Bi", "4e", 0, 0, 0.3679]], "relaxed_in": "r²SCAN+rVV10", "starting_structure": "a calculated one from the Materials Project"}, "ground_state": {"method": "r²SCAN+rVV10", "program": "dft", "energy_above_hull_meV_per_atom": 0, "magnetic_order": "antiferromagnetic"}, "notes_on_the_results": {"notes": ["Of the 9.69 that the ions add to the mean permittivity, 4.21 comes from the vibration at 67 cm⁻¹ (kinetic energy 79% Ba and 19% Bi), 4.13 from that at 65 cm⁻¹ (79% Ba and 14% Bi) and 1.31 from that at 157 cm⁻¹ (77% Mn and 23% Bi). The polar vibrations' mean frequency, weighted by what each adds and taken over inverse squares, is 70 cm⁻¹.", "The lowest optical vibration's kinetic energy is 84% Bi and 16% Mn, and the highest one's 82% Mn and 18% Bi.", "Spin–orbit coupling more than halves the gap in r²SCAN+rVV10, so these values, which leave it out, may be far off.", "Where the gap without exact exchange is narrow or closed, as it is here, HSE06's electronic permittivity can be far off.", "Whether it has a gap depends on its magnetic state, since it is a metal in at least one other that was tried.", "The structure's symmetry forbids piezoelectricity.", "A comparison in PBEsol, with a U of 3.9 eV on Mn, without dispersion forces, on the crystal relaxed again, gave no result. In PBEsol+U the least direct gap is only 0.24 eV, under our limit of 0.3 eV, below which the response to a field may not be converged. That relaxation, and any run in PBEsol with phonons or Berry phases, count in this record's times, but not in its values."]}, "run_times": {"this_property": ["r²SCAN+rVV10 finite-difference Γ-point phonons with their ground state (5 atoms, 288 k-points, spin-polarised): 2.4 min on 16 vCPUs (Intel Xeon).", "r²SCAN+rVV10 single point with Berry-phase polarisation (5 atoms, 9×9×9 k-mesh, spin-polarised): 52 s on 4 vCPUs (Intel Xeon).", "r²SCAN+rVV10 single point with Berry-phase polarisation, 7 runs (5 atoms, 9×9×9 k-mesh, spin-polarised): 21 to 56 s each on 16 vCPUs (Intel Xeon), summing to 3.6 min.", "HSE06 single point (5 atoms, 75 k-points, spin-polarised): 39 s on 16 vCPUs (Intel Xeon).", "HSE06 DFPT permittivity and Born charges with their ground state (5 atoms, 75 k-points, 1,008-point k-mesh for the field's response in a reduced basis, 2,560-point k-mesh for the sum of the electric susceptibility, 3×3×3 k-mesh for the exact exchange in that response, spin-polarised): 34 min on 32 vCPUs (Intel Xeon).", "PBEsol+U single point, 6 runs (5 atoms, spin-polarised): from 6 s (32 k-points, light settings) to 18 s (256 k-points) on 4 vCPUs (AMD EPYC), summing to 65 s.", "PBEsol+U search for the lowest filling of the orbitals, 2 runs (5 atoms, 25 k-points, spin-polarised, light settings): 4 to 5 s each on 4 vCPUs (AMD EPYC).", "PBEsol+U relaxation (5 atoms, 147 k-points, spin-polarised, 5 steps): 20 s on 4 vCPUs (AMD EPYC).", "PBEsol+U single point with band energies, 2 runs (5 atoms, 243 k-points, spin-polarised): 15 s (bands at 6 k-points) and 35 s (bands at 88 k-points) on 4 vCPUs (AMD EPYC).", "Together these used 20 vCPU-hours."]}}